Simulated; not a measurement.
{"formula": "La3CoGa5", "space_group": "P-62m", "property": "Bader charges", "method": {"name": "r²SCAN, with Bader's analysis of the density", "program": "our DFT code", "known_error": "In our tests on over 100 crystals, our DFT code's and VASP's mean charges of an element differed by 0.01 e in the median, and by about 0.3 e at most, in perchlorates, where our DFT code's match a calculation with all the electrons."}, "notes": ["Sites are numbered by element in the order of the structure's list, and are given only where an element's atoms differ by 0.05 e or more.", "A Bader charge is not an oxidation state: in a salt it's usually smaller, and in an alloy it also counts how the atoms share the space.", "Our own script averages the atoms' charges, and gives any maximum of the density on a bond between two like atoms of a non-metal or metalloid to those atoms.", "Electrons between the atoms, as in an electride, count as an atom's unless the density has a maximum there.", "The remaining notes are on the crystal's structure and ground state.", "r²SCAN puts the magnetic metals Cr, Fe and Co too low in energy beside many of their compounds, so one that has been made can seem unstable, most of all where that element is among its competing phases."], "caution": "The crystal's structure or ground state is in some doubt; see the notes after the results.", "structure": {"cell": {"a": 7.154, "c": 4.468}, "sites": [["La", "3f", 0.3918, 0, 0], ["Co", "1a", 0, 0, 0], ["Ga", "2d", "1/3", "2/3", 0.5], ["Ga", "3g", 0.7751, 0, 0.5]], "relaxed_in": "r²SCAN", "starting_structure": "a guess, made by putting other elements into another crystal's structure, and relaxing or resizing it with learned potentials"}, "values": {"mean_charges_e": {"La": 1.29, "Co": -0.65, "Ga": -0.65}, "charges_of_unlike_sites_e": {"Ga1": -1.0, "Ga2": -0.41}, "mean_basin_volumes_Å3": {"La": 22.9, "Co": 17.3, "Ga": 22.4}}, "ground_state": {"method": "r²SCAN", "program": "our DFT code", "energy_above_hull_meV_per_atom": 144, "magnetic_order": "antiferromagnetic", "kind_of_order_is_decided_in_this_method": false}, "notes_on_the_results": {"notes": ["The remaining notes are on the crystal's structure and ground state.", "The magnetic order is undecided, since the lowest states are too close to rank with confidence. Only some starts reach its moments, and DFT often gives such a metal moments that the real one lacks, so this one's may not be real."]}, "run_times": {"this_property": ["Our DFT code, r²SCAN single point with Bader charges (18 atoms, 294 k-points, spin-polarised): 1.7 min on 16 vCPUs (AMD EPYC)."]}}